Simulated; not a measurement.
{"formula": "CsScGeS4", "space_group": "P2_1/m", "property": "electric field gradients and quadrupole couplings", "method": {"name": "r²SCAN+rVV10", "program": "dft", "known_error": "In our tests on 74 crystals, 83 quadrupole couplings of various elements lay typically 10% from the measured ones, and within 25% four times in five, though small ones can be far off."}, "notes": ["The gradients are for atoms at rest. Vzz is the tensor's principal value of largest size. A coupling is the size of eQVzz/h, for the isotope's tabulated quadrupole moment Q (Stone, IAEA, INDC(NDS)-0833, 2021). A site's number counts its element's sites in the structure's order.", "The remaining notes are on the crystal's structure and ground state.", "The gap in r²SCAN+rVV10 is typically 20 to 30% too narrow, by our tests."], "structure": {"cell": {"a": 6.197, "b": 6.672, "c": 9.29, "beta": 109.74}, "sites": [["Cs", "2e", 0.2533, 0.25, 0.4466], ["Sc", "2e", 0.2832, 0.25, 0.9548], ["Ge", "2e", 0.7272, 0.25, 0.8464], ["S", "2e", 0.9282, 0.25, 0.694], ["S", "2e", 0.9727, 0.25, 0.0776], ["S", "4f", 0.4815, -0.0037, 0.8149]], "relaxed_in": "r²SCAN+rVV10", "starting_structure": "a calculated one from the Alexandria database"}, "values": {"sites": {"Cs": {"Vzz_1e21_V_per_m2": 6.04, "asymmetry": 0.77, "isotope": "133Cs", "quadrupole_coupling_size_MHz": 0.501, "highest_NQR_line_MHz": 0.101}, "Sc": {"Vzz_1e21_V_per_m2": -3.46, "asymmetry": 0.59, "Vzz_axis": "at 33° to its shortest bond (to S)", "isotope": "45Sc", "quadrupole_coupling_size_MHz": 18.4, "highest_NQR_line_MHz": 3.8}, "Ge": {"Vzz_1e21_V_per_m2": 3.56, "asymmetry": 0.51, "isotope": "73Ge", "quadrupole_coupling_size_MHz": 16.9, "highest_NQR_line_MHz": 2.75}, "S1": {"Vzz_1e21_V_per_m2": 14.1, "asymmetry": 0.43, "isotope": "33S", "quadrupole_coupling_size_MHz": 23.7, "highest_NQR_line_MHz": 12.2}, "S2": {"Vzz_1e21_V_per_m2": 12.6, "asymmetry": 0.28, "isotope": "33S", "quadrupole_coupling_size_MHz": 21.2, "highest_NQR_line_MHz": 10.7}, "S3": {"Vzz_1e21_V_per_m2": 11.9, "asymmetry": 0.11, "isotope": "33S", "quadrupole_coupling_size_MHz": 20.0, "highest_NQR_line_MHz": 10.0}}}, "ground_state": {"method": "r²SCAN+rVV10", "program": "dft", "energy_above_hull_meV_per_atom": 36, "magnetic_order": "none"}, "run_times": {"this_property": ["r²SCAN+rVV10 single point with electric field gradients (14 atoms, 120 k-points): 13 s on 16 vCPUs (Intel Xeon)."]}}